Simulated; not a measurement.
{"formula": "Y2CrO5", "space_group": "Pnma", "property": "refractive index and optical absorption", "method": {"name": "r²SCAN+U by independent particles, moved to HSE06's gap, without excitons, local fields, phonons or spin–orbit coupling", "program": "dft", "known_error": "We have no test on magnets, and in our tests on 54 other crystals with direct gaps over 1.2 eV, it missed the refractive index measured below the gap by 3% on average."}, "notes": ["The onsets share the error of HSE06's gap. In our tests on 44 magnetic insulators of 3d metals, HSE06 missed the measured gap, mostly an edge of absorption, by 0.7 eV on average, and was usually too wide.", "Coordinates of k are in the reciprocal axes of the conventional cell.", "The remaining notes are on the crystal's structure and ground state.", "In our tests on oxides, the gap in r²SCAN with a U missed measured ones by 0.5 eV on average, and was about as often too wide as too narrow.", "r²SCAN+U can choose the wrong magnetic order, or give one to a crystal that really has none."], "caution": "Some of these results are doubtful; see the notes after them.", "values": {"refractive_index_at_long_wavelengths": 2.01, "electronic_permittivity": 4.04, "refractive_index_at_589_nm": 2.06, "refractive_index_at_589_nm_by_polarisation": {"along a": 2.05, "along b": 2.06, "along c": 2.07}, "birefringence_at_long_wavelengths": 0.017, "birefringence_at_589_nm": 0.018, "abbe_number": 27, "onset_of_direct_absorption_at_1_per_μm_eV": 3.43, "onset_above_band_gap_eV": 0.49, "onset_of_direct_absorption_at_10_per_μm_eV": 4.45, "direct_absorption_at_589_nm_per_μm": 0, "efficiency_of_an_ideal_solar_cell_0.5_μm_thick_by_direct_absorption_percent": 1.2}, "structure": {"cell": {"a": 10.159, "b": 3.786, "c": 10.9}, "sites": [["Y", "4c", 0.1092, 0.25, 0.2216], ["Y", "4c", 0.1397, 0.25, 0.552], ["Cr", "4c", 0.1776, 0.25, 0.8761], ["O", "4c", 0.0112, 0.25, 0.8438], ["O", "4c", 0.2276, 0.25, 0.0362], ["O", "4c", 0.2755, 0.25, 0.3783], ["O", "4c", 0.2655, 0.25, 0.7309], ["O", "4c", 0.492, 0.25, 0.1044]], "relaxed_in": "r²SCAN+U (U = 1 eV on Cr)", "starting_structure": "a guess, made by putting other elements into a known structure and scaling its cell"}, "ground_state": {"method": "r²SCAN+U", "program": "dft", "energy_above_hull_meV_per_atom": 17, "magnetic_order": "antiferromagnetic"}, "notes_on_the_results": {"notes": ["Every transition is moved up by 1.59 eV, which makes the least direct gap 2.94 eV, as in HSE06. That is also its band gap.", "The transition across r²SCAN+U's least direct gap, at the zone-boundary point k = (0.5, 0, 0), is forbidden or nearly so: its Kane energy 2|p|²/m is under 0.01 eV. The first transition at that point whose mean Kane energy is 1 eV or more lies 1.52 eV higher.", "Direct absorption that is under 1 per μm, but can still matter in a thick piece, begins at the least direct gap of 2.94 eV.", "Some polarisation reaches 1 per μm at 3.42 eV, and at 4.55 eV all of them do, a spread of 1.13 eV. By axis, it is first reached at 4.55 eV along a, 3.42 eV along b and 3.44 eV along c. In between, the strongest absorption falls back to 1.7 per μm, at 3.54 eV.", "Up to 10 eV, the mean ε₂, smoothed by 0.1 eV, has peaks of 1.5 at 4.6 eV, 2.0 at 5.7 eV, 4.4 at 7.1 eV and 5.2 at 9.4 eV.", "Sunlight (AM1.5G) offers 2.2 mA/cm² above the band gap of 2.94 eV, of which a film 500 nm thick on a mirror, with no reflection at its front, absorbs 0.5. With only the radiative loss of a perfect absorber with that gap, a film's efficiency would be 1.2%. That is as uncertain as the absorption near the edge.", "The shift exceeds the gap that it corrects, so the strength of the absorption near the edge is uncertain. Where that absorption is strong, the index is uncertain too, even at long wavelengths. In a magnet one shift for all transitions is crude, and those within an ion's own shell, which colour many such crystals, are missing.", "The remaining notes are on the crystal's structure and ground state.", "The crystal's relaxation moved far from the starting structure."]}, "run_times": {"this_property": ["HSE06 single point with band energies (32 atoms, 24 k-points, bands at 6 k-points, spin-polarised): 2.2 min on 16 vCPUs (AMD EPYC).", "r²SCAN+U single point with independent-particle optics (32 atoms, 96 k-points, 48-point k-mesh for the optics, 284 bands, k·p interpolation between the k-points, spin-polarised): 2.6 min on 16 vCPUs (AMD EPYC).", "r²SCAN+U single point with independent-particle optics (32 atoms, 96 k-points, 1 k-point for the optics, 101 empty bands, spin-polarised): 1.8 min on 16 vCPUs (AMD EPYC).", "Together these used 1.8 vCPU-hours."]}}